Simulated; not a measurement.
{"formula": "Ni4GeSi3", "space_group": "P2_1/m", "property": "electron–phonon coupling and superconductivity", "method": {"name": "Harmonic phonons and their coupling to the electrons by linear response in PBEsol, without spin–orbit coupling, and then the isotropic Eliashberg equations, with an assumed μ* of 0.13, the conventional value (arXiv:cond-mat/9604124), which we take at the phonons' root mean square energy", "program": "dft", "known_error": "In our tests on 33 superconductors, which were without spin–orbit coupling, it missed the measured transition temperatures by a factor of about two on average, and 19 values of λ that are inferred from experiment by a factor of 1.4."}, "notes": ["The mesh of phonons stands for a supercell 11 Å wide. The electrons' smearing of 0.4 eV, with which the phonons were calculated, can hide a weak charge-density wave. For the sums over the Fermi surface, the phonons and their coupling were interpolated onto a much denser mesh.", "A transition temperature of zero means that none was found down to 0.1 K.", "It's in PBEsol since the DFT code's linear response in r²SCAN could have outlasted the time that we give a run."], "caution": "Some of these results are doubtful; see the notes after them.", "structure": {"cell": {"a": 5.175, "b": 3.358, "c": 11.275, "beta": 90.07}, "sites": [["Ni", "2e", 0.0057, 0.25, 0.0925], ["Ni", "2e", 0.0125, 0.25, 0.592], ["Ni", "2e", 0.4964, 0.25, 0.6533], ["Ni", "2e", 0.5126, 0.25, 0.1521], ["Ge", "2e", 0.1838, 0.25, 0.2921], ["Si", "2e", 0.183, 0.25, 0.7939], ["Si", "2e", 0.6801, 0.25, 0.9586], ["Si", "2e", 0.6818, 0.25, 0.4604]], "relaxed_in": "r²SCAN", "starting_structure": "an ordered model of a disordered alloy, made by putting other elements into a structure from the Materials Project or the Crystallography Open Database and relaxing it with the learned potential PET-OMat"}, "values": {"electron_phonon_coupling_lambda": 0.21, "lambda_by_the_element_that_moves": {"Ni": 0.12, "Ge": 0.03, "Si": 0.06}, "three_lowest_branches_share_of_lambda_percent": 15, "most_strongly_coupled_share_of_the_zone_that_gives_half_of_lambda_percent": 41, "superconducting_temperature_K": 0.0, "superconducting_temperature_at_other_mu_star_K": {"0.10": 0, "0.16": 0}, "superconducting_temperature_anisotropic_K": 0.0, "sommerfeld_coefficient_with_phonon_enhancement_mJ_per_K2_per_mol_of_formula_units": 5.9, "states_of_both_spins_at_fermi_level_per_eV_per_atom": 0.26, "plasma_energy_eV": 5.2, "root_mean_square_fermi_speed_1e6_m_per_s": 0.69, "coupling_weighted_logarithmic_mean_phonon_energy_meV": 22, "coupling_weighted_root_mean_square_phonon_energy_meV": 27, "lambda_times_mean_square_phonon_energy_meV2": 150, "phonon_energy_below_which_half_of_lambda_lies_meV": 22, "highest_phonon_energy_meV": 50}, "ground_state": {"method": "r²SCAN", "program": "dft", "energy_above_hull_meV_per_atom": 23, "magnetic_order": "none"}, "notes_on_the_results": {"notes": ["The values aren't for the structure given, but for the one to which it relaxes again in PBEsol, where its volume is 1.0% smaller.", "With an eighth of the points on the mesh for the Fermi surface, λ comes out 4% lower. The full mesh's density of states is within 3% of the converged one. The phonons' own mesh wasn't refined. At q = (0, 0, 0.5), q = (0, 0.5, 0.5), q = (0.5, 0, −0.5) and q = (0.5, 0.5, −0.5) in the reciprocal axes of the cell that is given, where a distortion would double the primitive cell, the phonons are merely interpolated, so an instability there could be missed."]}, "run_times": {"this_property": ["PBEsol single point (16 atoms, 48 k-points): 7 s on 4 vCPUs (AMD EPYC).", "PBEsol single point (16 atoms, 462 k-points): 15 s on 16 vCPUs (AMD EPYC).", "PBEsol relaxation (16 atoms, 192 k-points, 6 steps): 14 s on 16 vCPUs (AMD EPYC).", "PBEsol DFPT electron–phonon coupling with its ground state, Boltzmann resistivity and Eliashberg equations (16 atoms, 216 k-points, 8-point q-mesh, 4,096-point fine k- and q-mesh): 3.8 h on 60 vCPUs (Intel Xeon).", "Together these used 228 vCPU-hours."]}}